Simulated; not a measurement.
{"formula": "C14H19NO2", "space_group": "P2_1", "property": "spin–orbit splittings at the band edges", "method": {"name": "r²SCAN with spin–orbit coupling", "program": "dft", "known_error": "In our tests on 11 semiconductors with no atom heavier than tellurium, r²SCAN's split-off energies were typically 5% under the measured ones (in Carrier and Wei, arXiv:cond-mat/0403409), while its gaps are usually too narrow, and its spin splittings have had only one test against measurement (Sakano et al., arXiv:1205.3005)."}, "notes": ["The bands, and so the gap, were made self-consistent with spin–orbit coupling, with no atom moved.", "Coordinates of k are in the reciprocal axes of the conventional cell.", "The remaining notes are on the crystal's structure and ground state.", "In a crystal of molecules, the gap in r²SCAN+rVV10 was typically 35 to 45% narrower than by G₀W₀ in our tests."], "values": {"r²SCAN_gap_without_the_coupling_eV": 3.25, "r²SCAN_gap_with_the_coupling_eV": 3.25, "valence_top_at": "near k = (0, 0, 0.42)", "conduction_bottom_at": "Γ", "valence_spin_splitting_meV": 1, "valence_spin_splitting_coefficient_α_eV_Å": "under 0.05", "conduction_spin_splitting_meV": 0, "conduction_spin_splitting_coefficient_α_eV_Å": "under 0.05"}, "structure": {"cell": {"a": 6.187, "b": 11.095, "c": 8.376, "beta": 89.7}, "sites": [["C", "2a", 0.0443, 0, 0.1249], ["C", "2a", 0.0461, 0.8476, 0.3561], ["C", "2a", 0.027, 0.3091, 0.3037], ["C", "2a", 0.0614, 0.9304, 0.6369], ["C", "2a", 0.0894, 0.4283, 0.7538], ["C", "2a", 0.1243, 0.5199, 0.3681], ["C", "2a", 0.1835, 0.9089, 0.4819], ["C", "2a", 0.1739, 0.2511, 0.4244], ["C", "2a", 0.226, 0.3288, 0.8379], ["C", "2a", 0.2327, 0.5146, 0.6658], ["C", "2a", 0.2461, 0.5504, 0.5125], ["C", "2a", 0.2825, 0.2412, 0.7024], ["C", "2a", 0.4224, 0.3694, 0.9318], ["C", "2a", 0.4637, 0.764, 0.9873], ["H", "2a", 0.0599, 0.5534, 0.9527], ["H", "2a", 0.1087, 0.7482, 0.7185], ["H", "2a", 0.1184, 0.3189, 0.1929], ["H", "2a", 0.1354, 0.9382, 0.0486], ["H", "2a", 0.1574, 0.0606, 0.1843], ["H", "2a", 0.1518, 0.7934, 0.2785], ["H", "2a", 0.1129, 0.2834, 0.9197], ["H", "2a", 0.1719, 0.9649, 0.7277], ["H", "2a", 0.2485, 0.993, 0.4333], ["H", "2a", 0.2793, 0.1471, 0.7407], ["H", "2a", 0.3222, 0.8516, 0.5102], ["H", "2a", 0.3478, 0.5598, 0.7436], ["H", "2a", 0.326, 0.7957, 0.9177], ["H", "2a", 0.3717, 0.6162, 0.4871], ["H", "2a", 0.3738, 0.4366, 0.021], ["H", "2a", 0.4026, 0.6988, 0.0743], ["H", "2a", 0.443, 0.2591, 0.6526], ["H", "2a", 0.4287, 0.2174, 0.0962], ["H", "2a", 0.4647, 0.9144, 0.1497], ["O", "2a", 0.1798, 0.5677, 0.242], ["O", "2a", 0.3367, 0.1943, 0.3835], ["N", "2a", 0.1204, 0.2655, 0.5795]], "relaxed_in": "r²SCAN+rVV10", "starting_structure": "a measured one from the Crystallography Open Database"}, "ground_state": {"method": "r²SCAN+rVV10", "program": "dft", "energy_above_hull_meV_per_atom": 138, "magnetic_order": "none"}, "notes_on_the_results": {"notes": ["Without the coupling, neither edge is a threefold level that lies clear of the other bands, so no split-off energy is given.", "Spins at the valence edge: the band's two branches lie within 1 meV of each other. Near the zone-boundary point k = (0, 0, 0.5) they have no splitting that is linear in k, or one with a coefficient under 0.05 eV Å. The fit gives about 0.008, which is too small to be resolved here.", "Spins at the conduction edge: the band's two branches lie within 1 meV of each other. Near Γ they have no splitting that is linear in k, or one with a coefficient under 0.05 eV Å.", "The remaining notes are on the crystal's structure and ground state.", "Its volume ends 8% smaller than in the measured structure from which it began. The calculation leaves out thermal and zero-point expansion."]}, "run_times": {"this_property": ["r²SCAN single point, 2 runs (72 atoms): 16 s (16 k-points) and 30 s (72 k-points) on 16 vCPUs (Intel Xeon).", "r²SCAN single point with band energies, 2 runs (72 atoms, 16 k-points): 11 s (bands at 21 k-points) and 44 s (bands at 56 k-points) on 16 vCPUs.", "r²SCAN+SOC single point with band energies (72 atoms, 16 k-points, with a search for the band edges over many further k-points): 5.0 min on 16 vCPUs (Intel Xeon).", "Together these used 1.8 vCPU-hours."]}}